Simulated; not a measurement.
{"formula": "CrI2Br", "space_group": "C2/m", "property": "effective masses", "method": {"name": "r²SCAN+U+rVV10 without spin–orbit coupling or phonons, as the bare bands' conductivity masses, averaged over each edge's carriers at 300 K", "program": "The DFT code and BoltzTraP2 26.3.1", "known_error": "We have no test on magnets, whose masses depend strongly on the functional and the U."}, "notes": ["The layers lie in the ab plane.", "A carrier's mass is the harmonic mean over directions.", "The distance to the next band is the least at one k-point, among the states within 0.1 eV of the edge.", "A density-of-states mass is that of one band with both spins which would hold as many carriers.", "Spin–orbit coupling on its heavy atoms can change the masses markedly.", "The moments are held in their order, which a real crystal may have lost at 300 K. Another order, even of nearly the same energy, can halve or double a heavy mass.", "These masses can depend strongly on the U, and with the same U two codes differed by a quarter in one of our tests. Real carriers in such a crystal may hop as small polarons, which are left out.", "Coordinates of k are in the reciprocal axes of the conventional cell.", "The remaining notes are on the crystal's structure and ground state.", "In our tests on five chlorides and bromides, the gap in r²SCAN with a U was up to 1.5 eV too narrow.", "r²SCAN+U+rVV10 can choose the wrong magnetic order, or give one to a crystal that really has none."], "caution": "Some of these results are doubtful; see the notes after them.", "values": {"electron_mass_mₑ": 1.9, "electron_masses_by_direction_mₑ": {"at 4° from the normal to the ab plane": 1.1, "along b": 2.6, "at 4° from a": 3.4}, "electron_mass_within_layers_mₑ": 3.0, "electron_density_of_states_mass_mₑ": 2.0, "effective_density_of_conduction_states_at_300_K_per_cm3": 7.3e+19, "conduction_bottom_at": "near k = (0.1, 0.98, 0.39)", "distance_to_the_next_conduction_band_of_its_spin_eV": 0.0, "distance_to_the_conduction_bottom_of_the_other_spin_eV": 1.52, "hole_mass_mₑ": 1.1, "hole_masses_by_direction_mₑ": {"at 4° from [101]": 0.7, "along b": 0.93, "at 5° from [10−1]": 6.5}, "hole_mass_within_layers_mₑ": 1.3, "hole_density_of_states_mass_mₑ": 1.1, "effective_density_of_valence_states_at_300_K_per_cm3": 2.7e+19, "valence_top_at": "zone-boundary point k = (0, 1, 0)", "distance_to_the_next_valence_band_of_its_spin_eV": 0.48, "distance_to_the_valence_top_of_the_other_spin_eV": 0.15}, "structure": {"cell": {"a": 6.848, "b": 11.48, "c": 6.944, "beta": 108.26}, "sites": [["Cr", "4g", 0, 0.1612, 0], ["I", "8j", 0.2516, 0.1741, 0.7632], ["Br", "4i", 0.2078, 0, 0.2202]], "relaxed_in": "r²SCAN+U+rVV10 (U = 1 eV on Cr)", "starting_structure": "a calculated one from the Open Quantum Materials Database"}, "ground_state": {"method": "r²SCAN+U+rVV10", "program": "dft", "energy_above_hull_meV_per_atom": 9, "magnetic_order": "ferromagnetic"}, "notes_on_the_results": {"notes": ["The gap of these bands, 1.05 eV, is well under HSE06's, 1.79, but HSE06 can overstate the gaps of such compounds, so either may be the nearer."]}, "run_times": {"this_property": ["r²SCAN+U+rVV10 single point with band energies, 6 runs (8 atoms, 192 k-points, spin-polarised): from 15 s (bands at 1 k-point) to 39 s (bands at 320 k-points) on 16 vCPUs, summing to 2.7 min.", "BoltzTraP2, band interpolation and Boltzmann transport (8 atoms, 8 bands, 566 irreducible k-points): 6 s on 4 vCPUs (AMD EPYC).", "Together these used 44 vCPU-minutes."]}}